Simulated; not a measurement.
{"property": "core-level binding energies and their shifts (XPS)", "surface": "amorphous Si₃N₄ with 4.3 NH₂ and 4.3 NH per nm²", "species": "Hthd (2,2,6,6-tetramethyl-3,5-heptanedione (enol)), after a reaction on the surface. 1 of its O is bonded to 1 Si of the surface; 1 of its C is bonded to 1 N of the surface. It has gone into one of the slab's bonds. Within the slab 1 Si–N bond opened.", "structure_from": "r²SCAN+rVV10 in our DFT code relaxed it, after a search with a learned potential. That search was for the whole adsorbate and met this product on the way, so other products may lie lower, and the barrier to it wasn't calculated. In that functional it lies at -0.88 eV from the clean slab and the free adsorbate.", "series": ["Core levels of the products of the adsorption of the β-diketones on amorphous Si₃N₄ with 4.3 NH₂ and 4.3 NH per nm², changing the end groups"], "slab": "The slab was cut from a glass that learned NEP potentials quenched from the melt, and that r²SCAN+rVV10 relaxed to zero stress. Its lower part is held, and the cut bonds there are capped with H. The learned PET-MAD-S 1.6 annealed both the glass and the slab's top, and r²SCAN+rVV10 then chose among several forms. The cell holds 2 copies of that patch, and the counts and areas in its description are for one. Here its cell has 62 Si, 92 N, 76 H, 11 C and 2 O in all, on 2.33 nm², which makes 0.43 of the added species per nm². This is one patch of 1.2 nm² of one glass, whose sites differ from each other and from other patches'. Its top has tetrahedra that share an edge, which may be unusually reactive. The clean face is metastable, as a rearranged form of a slab of 105 atoms lies about 2.9 eV lower in r²SCAN+rVV10.", "definition": "A binding energy is the energy that takes one electron out of that atom's core shell, with the other electrons relaxed and the nuclei held, as in the main line of an X-ray photoelectron spectrum (XPS). It counts from the clean face's vacuum level, with the substrate's own lines held where they are on the clean face, as spectra are aligned in practice. A measured spectrum counts from the sample's Fermi level, and so lies several eV lower, so it's the distances between the lines here, the substrate's included, that compare with one. A shift is this line less the other, so that a positive one is a higher binding energy. Its initial-state part is the change in the depth of the shell's Kohn–Sham level without a hole, and its final-state part is the rest, which is negative where the hole is better screened. Satellites, multiplets and vibrations are left out.", "method": "Plane-wave PAW DFT in VASP 6.6.1, in r²SCAN, HSE06 and PBEsol, all on that one structure, with a cutoff of 450 eV, real-space projectors, Gaussian smearing of 0.05 eV, the Γ point, and the Coulomb kernel cut off across the vacuum. The PAW files are Si_GW, N_GW, H, C and O. Each energy is the difference of two self-consistent total energies, with and without the hole (ΔSCF). The hole is spherical and has no spin, and the rest of the core is frozen. The runs have no spin. The electron leaves the slab. Our own classical correction turns the thin slab, with a hole in every cell, into a thick solid with one hole. It treats the hole as a charge in a layered dielectric (after Komsa and Pasquarello, Phys. Rev. Lett. 110, 095505, 2013), whose permittivity is the slab's own answer to a field in r²SCAN. With a hole the bands' fillings are held, with few or no empty bands, so VASP's warnings of too few bands and of their order are expected. The energy is minimised until a step gains under 3 meV, or for at most 16 steps (twice, if those still gain over 30), in PBEsol from the ground state's orbitals, and then in each other functional from the last one's. That aims at the state which grows out of the ground state, though where the hole pulls an empty level down, electrons can drift into it. Charges are Bader's, from critic2, and count the hole's own. They're only a rough guide to a shift, since a hole makes its atom's basin swell, and the border between two atoms of one element moves easily. So a species' gain of Bader electrons overstates what the hole draws from the slab, most of all where its atom is bonded to the surface. A bond here is a distance within about 0.4 Å of the sum of two covalent radii.", "scale": "The calculation gives only differences, so each functional is made to match one measured line of each element, which no shift depends on: O 1s at 539.9 eV in H2O gas (as given by Ozaki et al., 2016); C 1s at 290.84 eV in CH4 gas (as given by Wang and Chong, 2025); Si 2p3/2 at 107.1 eV in SiH4 gas (our estimate from the 107.3 eV that Ozaki et al., 2016 give for Si 2p, which we take for the doublet's centre); N 1s at 405.52 eV in NH3 gas (as given by Jana and Herbert, 2023).", "known_errors": "Our lab check was on OH, water and small molecules on oxides, half of them on TiO₂. r²SCAN missed 14 measured shifts between two lines of one element in one sample by 0.30 eV on average, or 11% of their mean size (HSE06 by 0.31 eV and PBEsol by 0.29 eV), and by 1.1 at most, and had the right sign in 14 of the 14 of 0.2 eV or more. It missed 4 distances between lines of unlike elements by 0.34 eV on average, or 0.16% (HSE06 by 0.26 eV and PBEsol by 0.53 eV), and by 0.5 at most. That met our own marks. It had no case like this one, with such a species on this sort of substrate, so these values' errors may be larger. On the molecules by which we chose the PAW files, r²SCAN's shifts differed on average from those of all-electron PySCF, whose whole core relaxes, by 0.03 eV for O (2%; 8 molecules; 0.05 eV in the final-state part alone), 0.05 eV for C (1%; 10 molecules; 0.03 eV in the final-state part alone), 0.18 eV for Si (7%; 6 molecules; 0.11 eV in the final-state part alone) and 0.04 eV for N (1%; 8 molecules; 0.02 eV in the final-state part alone). In tests on a few insulators and semiconductors, a line moved by 0.03 eV on average and 0.16 at most with the holes twice as far apart, at the same coverage (21 holes, in PBEsol); by 0.03 eV on average and 0.10 at most with a thicker slab (9 holes, in PBEsol); by 0.01 eV on average and 0.08 at most with a finer k-mesh (15 holes, in PBEsol); by 0.03 eV on average and 0.13 at most with a cutoff of 600 eV and exact projectors (9 holes, in r²SCAN). Between our thin slabs of one compound, the distance of the substrate's own lines from each other varies by up to about 0.4 eV (0.7 in SrTiO₃). No shift of a surface species from a free molecule was checked against measurements, and such a one also has the error of the face's vacuum level. The lines are for this coverage, and include the field of the species in the other cells. In three PBEsol tests outside metals, a quarter of the coverage moved a line by 0.14 to 0.37 eV, or 14 to 27% of the species' change to the vacuum level. A line also depends on its structure: bonds 0.02 Å shorter moved one molecule's Hf 4f by 0.22 eV.", "substrate": {"about": "Its own lines are of a hole on one atom near the clean slab's middle, which is only 5 Å under its outermost atoms, moved by their initial-state shifts to the mean of that element's atoms there.", "binding_energy_eV": {"Si 2p3/2": {"r²SCAN": 105.23, "HSE06": 105.27, "PBEsol": 105.11}, "N 1s": {"r²SCAN": 401.02, "HSE06": 401.07, "PBEsol": 401.17}}, "standard_deviation_of_those_atoms'_levels_in_r²SCAN_eV": {"Si": 0.29, "N": 0.36}, "electronic_permittivity_in_the_slab's_middle_in_r²SCAN": 4.1, "change_of_the_vacuum_level_from_the_clean_face's_in_r²SCAN_eV": 0.19}, "lines": [{"line": "O 1s", "atom": "O1", "which_is": "O in C11H20O2, bonded to C, and to Si of the surface", "atoms_like_it_with_itself": 1, "bond_lengths_ang": {"C": [1.45], "surface Si": [1.66]}, "hydrogen_bonds": ["accepted from O, 1.71 Å from the H"], "height_over_the_clean_face's_outermost_heavy_atom_ang": -0.2, "binding_energy_eV": {"r²SCAN": 535.64, "HSE06": 535.62, "PBEsol": 535.76}, "shifts": [{"from": "free Hthd's O bonded to C", "eV": {"HSE06": -1.31}, "initial-state_part_in_r²SCAN_eV": -0.39, "final-state_part_in_r²SCAN_eV": -0.93}], "in_r²SCAN": {"bader_charge_without_and_with_the_hole_e": [-1.39, -0.82], "species'_gain_of_bader_electrons_with_the_hole": 0.28, "correction_for_the_hole's_images_already_included_eV": 1.52}}, {"line": "C 1s", "atom": "C2", "which_is": "C in C11H20O2, bonded to O and 2 C, and to N of the surface", "atoms_like_it_with_itself": 1, "bond_lengths_ang": {"O": [1.45], "C": [1.51, 1.57], "surface N": [1.44]}, "height_over_the_clean_face's_outermost_heavy_atom_ang": 0.4, "binding_energy_eV": {"r²SCAN": 291.18, "HSE06": 291.32, "PBEsol": 291.2}, "shifts": [{"from": "free Hthd's C bonded to O and 2 C (the one at 292.31 eV in r²SCAN, 1.25, 1.43 and 1.53 Å from its heavy neighbours)", "eV": {"r²SCAN": -1.13, "HSE06": -1.22, "PBEsol": -1.1}, "initial-state_part_in_r²SCAN_eV": -0.08, "final-state_part_in_r²SCAN_eV": -1.05}], "in_r²SCAN": {"bader_charge_without_and_with_the_hole_e": [0.89, -0.21], "species'_gain_of_bader_electrons_with_the_hole": 0.67, "correction_for_the_hole's_images_already_included_eV": 1.58}}, {"line": "O 1s", "atom": "O3", "which_is": "O in C11H20O2, bonded to H and C", "atoms_like_it_with_itself": 1, "bond_lengths_ang": {"H": [0.98], "C": [1.36]}, "hydrogen_bonds": ["donated to O, 1.71 Å from the H"], "height_over_the_clean_face's_outermost_heavy_atom_ang": 1.1, "binding_energy_eV": {"r²SCAN": 536.79, "HSE06": 536.76, "PBEsol": 536.8}, "shifts": [{"from": "free Hthd's O bonded to H and C", "eV": {"r²SCAN": -1.52, "HSE06": -1.52, "PBEsol": -1.55}, "initial-state_part_in_r²SCAN_eV": -0.81, "final-state_part_in_r²SCAN_eV": -0.71}], "in_r²SCAN": {"bader_charge_without_and_with_the_hole_e": [-1.25, -0.74], "species'_gain_of_bader_electrons_with_the_hole": 0.16, "correction_for_the_hole's_images_already_included_eV": 1.63}}, {"line": "C 1s", "atom": "C4", "which_is": "C in C11H20O2, bonded to 2 C and O", "atoms_like_it_with_itself": 1, "bond_lengths_ang": {"C": [1.34, 1.52], "O": [1.36]}, "height_over_the_clean_face's_outermost_heavy_atom_ang": 1.5, "binding_energy_eV": {"r²SCAN": 290.14, "HSE06": 290.25, "PBEsol": 290.19}, "shifts": [{"eV": {"r²SCAN": -2.07, "HSE06": -2.12, "PBEsol": -2.03}, "initial-state_part_in_r²SCAN_eV": -1.2, "final-state_part_in_r²SCAN_eV": -0.87}], "in_r²SCAN": {"bader_charge_without_and_with_the_hole_e": [0.44, -0.62], "species'_gain_of_bader_electrons_with_the_hole": 0.2, "correction_for_the_hole's_images_already_included_eV": 1.67}}, {"line": "C 1s", "atom": "C5", "which_is": "C in C11H20O2, bonded to 3 H and C", "atoms_like_it_with_itself": 6, "bond_lengths_ang": {"H": [1.09, 1.09, 1.1], "C": [1.53]}, "height_over_the_clean_face's_outermost_heavy_atom_ang": 0.6, "binding_energy_eV": {"r²SCAN": 288.62, "HSE06": 288.63, "PBEsol": 288.6}, "shifts": [{"from": "free Hthd's C bonded to 3 H and C (the mean of 6 such atoms, at 290.37 eV in r²SCAN, which lie from 290.15 to 290.46)", "eV": {"r²SCAN": -1.75, "HSE06": -1.77, "PBEsol": -1.79}, "initial-state_part_in_r²SCAN_eV": -0.6, "final-state_part_in_r²SCAN_eV": -1.15}], "in_r²SCAN": {"bader_charge_without_and_with_the_hole_e": [-0.01, -1.11], "species'_gain_of_bader_electrons_with_the_hole": 0.13, "range_of_the_like_atoms'_initial-state_shifts_from_this_one_eV": [-0.14, 0.27], "correction_for_the_hole's_images_already_included_eV": 1.59}}, {"line": "C 1s", "atom": "C6", "which_is": "C in C11H20O2, bonded to H and 2 C", "atoms_like_it_with_itself": 1, "bond_lengths_ang": {"H": [1.08], "C": [1.34, 1.51]}, "height_over_the_clean_face's_outermost_heavy_atom_ang": 1.2, "binding_energy_eV": {"r²SCAN": 287.96, "HSE06": 288.03, "PBEsol": 288.08}, "shifts": [{"from": "free Hthd's C bonded to H and 2 C", "eV": {"r²SCAN": -1.76, "HSE06": -1.71, "PBEsol": -1.75}, "initial-state_part_in_r²SCAN_eV": -0.73, "final-state_part_in_r²SCAN_eV": -1.03}], "in_r²SCAN": {"bader_charge_without_and_with_the_hole_e": [-0.04, -1.23], "species'_gain_of_bader_electrons_with_the_hole": 0.19, "correction_for_the_hole's_images_already_included_eV": 1.65}}, {"line": "C 1s", "atom": "C7", "which_is": "C in C11H20O2, bonded to 4 C", "atoms_like_it_with_itself": 1, "bond_lengths_ang": {"C": [1.53, 1.53, 1.53, 1.57]}, "height_over_the_clean_face's_outermost_heavy_atom_ang": 1.4, "binding_energy_eV": {"r²SCAN": 289.02, "HSE06": 289.1, "PBEsol": 289.15}, "shifts": [{"from": "free Hthd's C bonded to 4 C (the one at 290.72 eV in r²SCAN, 1.53, 1.53, 1.54 and 1.54 Å from its heavy neighbours)", "eV": {"r²SCAN": -1.7, "HSE06": -1.73, "PBEsol": -1.7}, "initial-state_part_in_r²SCAN_eV": -0.69, "final-state_part_in_r²SCAN_eV": -1.01}], "in_r²SCAN": {"bader_charge_without_and_with_the_hole_e": [0.09, -0.95], "species'_gain_of_bader_electrons_with_the_hole": 0.2, "correction_for_the_hole's_images_already_included_eV": 1.65}}, {"line": "C 1s", "atom": "C8", "which_is": "C in C11H20O2, bonded to 4 C", "atoms_like_it_with_itself": 1, "bond_lengths_ang": {"C": [1.52, 1.53, 1.54, 1.54]}, "height_over_the_clean_face's_outermost_heavy_atom_ang": 2.3, "binding_energy_eV": {"r²SCAN": 289.71, "HSE06": 289.78, "PBEsol": 289.81}, "shifts": [{"from": "free Hthd's C bonded to 4 C (the one at 290.98 eV in r²SCAN, 1.51, 1.53, 1.54 and 1.54 Å from its heavy neighbours)", "eV": {"r²SCAN": -1.28, "HSE06": -1.28, "PBEsol": -1.28}, "initial-state_part_in_r²SCAN_eV": -0.52, "final-state_part_in_r²SCAN_eV": -0.76}], "in_r²SCAN": {"bader_charge_without_and_with_the_hole_e": [0.12, -0.99], "species'_gain_of_bader_electrons_with_the_hole": 0.11, "correction_for_the_hole's_images_already_included_eV": 1.75}}, {"line": "Si 2p3/2", "atom": "Si9", "which_is": "surface Si bonded to 3 N, and to O of the species", "atoms_like_it_with_itself": 1, "bond_lengths_ang": {"N": [1.71, 1.75, 1.8], "species O": [1.66]}, "height_over_the_clean_face's_outermost_heavy_atom_ang": -1.8, "binding_energy_eV": {"r²SCAN": 105.59, "HSE06": 105.64, "PBEsol": 105.47}, "shifts": [{"from": "the substrate's own line", "eV": {"r²SCAN": 0.36, "HSE06": 0.37, "PBEsol": 0.36}, "initial-state_part_in_r²SCAN_eV": 0.29, "final-state_part_in_r²SCAN_eV": 0.07}], "in_r²SCAN": {"bader_charge_without_and_with_the_hole_e": [3.09, 3.02], "correction_for_the_hole's_images_already_included_eV": 1.4}}, {"line": "N 1s", "atom": "N10", "which_is": "surface N bonded to H and Si, and to C of the species", "atoms_like_it_with_itself": 1, "bond_lengths_ang": {"H": [1.02], "Si": [1.76], "species C": [1.44]}, "hydrogen_bonds": ["donated to N, 2.11 Å from the H"], "height_over_the_clean_face's_outermost_heavy_atom_ang": -0.6, "binding_energy_eV": {"r²SCAN": 401.59, "HSE06": 401.63, "PBEsol": 401.68}, "shifts": [{"from": "the substrate's own line", "eV": {"r²SCAN": 0.57, "HSE06": 0.55, "PBEsol": 0.51}, "initial-state_part_in_r²SCAN_eV": 0.27, "final-state_part_in_r²SCAN_eV": 0.3}], "in_r²SCAN": {"bader_charge_without_and_with_the_hole_e": [-1.58, -1.4], "correction_for_the_hole's_images_already_included_eV": 1.49}}], "agreement_of_the_functionals": {"shifts_whose_sign_they_agree_on": 10, "shifts_whose_sign_they_disagree_on": 0, "their_mean_span": "0.04 eV, or 3% of the shifts' mean size"}, "clean_face's_top_atoms'_binding_energies_in_r²SCAN_eV": ["N bonded to 2 H and Si, 1.0 Å deep: 402.50", "Si bonded to 4 N, 2.6 Å deep: 105.38", "N bonded to H and 2 Si, 2.2 Å deep: 401.38", "N bonded to 3 Si, 3.2 Å deep: 400.43", "N bonded to 3 Si, 3.0 Å deep: 401.13"], "structure": {"about": "In Å, with z along the outward normal. The atoms with lines are numbered, and the rest of the species and the slab's nearest atoms follow.", "cell_ang": [[14.85, 0.0, 0.0], [-0.206, 15.682, 0.0], [0.0, 0.0, 23.0]], "atoms": ["O1 0.00 0.00 0.00", "C2 -0.16 -1.30 0.61", "O3 2.18 0.51 1.31", "C4 2.12 -0.80 1.68", "C5 -2.69 -1.18 0.78", "C6 1.09 -1.62 1.39", "C7 -1.39 -1.19 1.59", "C8 3.36 -1.20 2.46", "Si9 -0.07 0.42 -1.60", "N10 -0.39 -2.29 -0.41", "C -1.27 0.07 2.45", "C -1.43 -2.42 2.51", "C 4.59 -1.04 1.55", "C 3.30 -2.64 2.97", "C 3.50 -0.25 3.66", "H -0.33 0.06 3.00", "H -2.09 0.11 3.18", "H -1.30 0.97 1.84", "H -2.88 -2.18 0.38", "H -2.66 -0.50 -0.07", "H -3.53 -0.91 1.42", "H -0.63 -2.40 3.24", "H -1.33 -3.34 1.92", "H -2.38 -2.45 3.04", "H 1.16 -2.64 1.73", "H 1.37 0.67 0.78", "H 4.67 -0.01 1.19", "H 5.50 -1.28 2.10", "H 4.52 -1.70 0.68", "H 4.20 -2.85 3.54", "H 2.44 -2.80 3.62", "H 3.24 -3.36 2.15", "H 4.40 -0.50 4.23", "H 2.64 -0.35 4.33", "H 3.56 0.78 3.34", "H 0.47 -2.82 -0.53", "N -1.26 -0.43 -2.49", "N -0.70 2.03 -1.36", "Si -1.05 -2.07 -2.02", "N 1.44 0.01 -2.48", "H -3.25 1.33 0.65", "H -4.52 -2.46 -0.92", "H 2.91 -3.75 0.04", "H 2.56 -2.24 -0.50", "H 4.36 1.74 -0.41", "H -2.61 2.82 0.81", "H -2.49 -4.82 0.20", "H 6.92 -1.82 -0.23", "Si 0.40 2.88 -2.42", "N 0.31 -2.57 -2.97", "N -0.16 1.97 -3.83", "N -2.47 -3.00 -2.21", "N -3.13 2.22 0.19", "N -3.43 1.00 -2.34", "H -5.50 0.29 -0.23", "N 2.53 -3.22 -0.74", "N -4.82 -1.97 -1.75", "H 5.04 -5.30 0.84", "Si -2.45 2.18 -1.41"]}, "run_times": ["the ground state of a slab in VASP, in PBEsol and then r²SCAN and then HSE06, with its answer to a field (243 atoms): 5,110 s on 16 vCPUs (AMD EPYC).", "a core hole of a slab in VASP, in PBEsol and then r²SCAN and then HSE06, 10 runs (243 atoms): 1,678 to 3,132 s each on 16 vCPUs (AMD EPYC, Intel Xeon)."]}